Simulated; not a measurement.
{"formula": "Cu3InTiSe4", "space_group": "P2_1/m", "property": "spin–orbit splittings at the band edges", "method": {"name": "r²SCAN with spin–orbit coupling", "program": "dft", "known_error": "In our tests on 11 semiconductors with no atom heavier than tellurium, r²SCAN's split-off energies were typically 5% under the measured ones (in Carrier and Wei, arXiv:cond-mat/0403409), while its gaps are usually too narrow, and its spin splittings have had only one test against measurement (Sakano et al., arXiv:1205.3005)."}, "notes": ["The bands, and so the gap, were made self-consistent with spin–orbit coupling, with no atom moved.", "The crystal has an inversion, which with time reversal keeps every level twofold, so no band's spins are split.", "Coordinates of k are in the reciprocal axes of the conventional cell.", "The remaining notes are on the crystal's structure and ground state.", "r²SCAN puts Cu's and Ag's filled d levels too high, so such a compound's gap is typically 0.6 to 1.1 eV too narrow, and can close."], "caution": "The crystal's structure or ground state is in some doubt; see the notes after the results.", "structure": {"cell": {"a": 5.744, "b": 7.668, "c": 9.911, "beta": 108.41}, "sites": [["Cu", "2e", 0.1417, 0.25, 0.2961], ["Cu", "4f", 0.2781, 0.01, 0.4969], ["In", "2e", 0.0981, 0.25, 0.8882], ["Ti", "2e", 0.6359, 0.25, 0.2829], ["Se", "2e", 0.7827, 0.25, 0.0868], ["Se", "2e", 0.9807, 0.25, 0.507], ["Se", "4f", 0.3894, 0.5075, 0.2786]], "relaxed_in": "r²SCAN", "starting_structure": "a calculated one from the Open Quantum Materials Database"}, "values": {"r²SCAN_gap_without_the_coupling_eV": 1.11, "r²SCAN_gap_with_the_coupling_eV": 1.1, "valence_top_at": "near k = (0.42, 0, −0.67)", "conduction_bottom_at": "near k = (0.02, 0.29, −0.4)", "valence_spin_splitting_meV": 0, "valence_spin_splitting_coefficient_α_eV_Å": 0, "conduction_spin_splitting_meV": 0, "conduction_spin_splitting_coefficient_α_eV_Å": 0}, "ground_state": {"method": "r²SCAN", "program": "dft", "energy_above_hull_meV_per_atom": 105, "magnetic_order": "none"}, "notes_on_the_results": {"notes": ["Without the coupling, neither edge is a threefold level that lies clear of the other bands, so no split-off energy is given.", "The remaining notes are on the crystal's structure and ground state.", "The crystal's relaxation moved far from the starting structure."]}, "run_times": {"this_property": ["r²SCAN+SOC single point with band energies (18 atoms, 24 k-points, with a search for the band edges over many further k-points): 27 s on 16 vCPUs (Intel Xeon)."]}}